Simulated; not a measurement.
{"formula": "Ru2IrGa4", "space_group": "I4/mmm", "property": "orbital make-up of the electronic states", "method": {"name": "r²SCAN, with Löwdin's projections of the states", "program": "our DFT code", "known_error": "In our tests on 61 crystals, our DFT code and VASP agreed within 0.05 eV on a centre and 1 point on a share nine times in ten, but another choice of orbitals often changes a share by 10 to 60% of itself, and typically moves a centre by 0.1 eV, or by 0.3 for an early metal's d and 0.7 for a metal's p."}, "notes": ["Our DFT code projects the states on free atoms' orbitals, made orthogonal by Löwdin's method, and our own script averages over energy, so counts and shares are approximate.", "A shell's centre is the mean energy of the middle 80% of its filled states, over all its element's atoms, and its marks are the means around their 10% and 90% points. Its count includes its share of the bonds, so a formally empty shell has one too.", "Energies are from the Fermi level, and states are counted down to −12 eV, or −17 for Ga 4s and Ga 4p. A shell may have gaps between its marks, so its centre is a mean and needn't be a level. Weight in a distant band can pull a mark far out, and the centre too.", "Densities of states are of both spins, and are converged to about 5%, except beside narrow peaks and in dips. Those at the Fermi level are averaged over about 0.1 eV, so beside a steep edge they take in its tail.", "The rest of the states lies in shells that aren't named, such as most elements' outer s, or in no orbital, as between the atoms. Most metals' empty p shells aren't projected on, so their neighbours' counts and shares take in part of that weight.", "These states are calculated without spin–orbit coupling, which would split Ir 5d."], "structure": {"cell": {"a": 5.906, "c": 6.006}, "sites": [["Ru", "4c", 0, 0.5, 0], ["Ir", "2a", 0, 0, 0], ["Ga", "8f", 0.25, 0.25, 0.25]], "relaxed_in": "r²SCAN", "starting_structure": "a calculated one from the Alexandria database"}, "values": {"filled_shells": {"Ru 4d": {"electrons_per_atom": 7.6, "centre_eV": -2.35, "lower_mark_eV": -5.4, "upper_mark_eV": -0.8}, "Ir 5d": {"electrons_per_atom": 8.1, "centre_eV": -3.2, "lower_mark_eV": -6.0, "upper_mark_eV": -1.1}, "Ga 4s": {"electrons_per_atom": 1.0, "centre_eV": -7.63, "lower_mark_eV": -10.0, "upper_mark_eV": -4.8}, "Ga 4p": {"electrons_per_atom": 2.0, "centre_eV": -4.35, "lower_mark_eV": -8.5, "upper_mark_eV": -1.3}}, "states_at_the_fermi_level_per_eV_per_atom": 0.2, "mean_states_per_eV_per_atom_in_ranges_from_the_fermi_level": {"−1.5 to 0 eV": 0.76, "−0.3 to 0 eV": 0.22, "0 to 0.3 eV": 0.21, "0 to 1.5 eV": 0.38}, "shares_at_the_fermi_level_percent": {"Ru 4d": 46, "Ga 4p": 35, "Ir 5d": 10, "Ga 4s": 2, "the rest": 7}, "states_at_the_fermi_level_per_eV_per_atom_of_its_element": {"Ru 4d": 0.33, "Ir 5d": 0.14, "Ga 4s": 0.008, "Ga 4p": 0.12}}, "ground_state": {"method": "r²SCAN", "program": "our DFT code", "energy_above_hull_meV_per_atom": 54, "magnetic_order": "none"}, "notes_on_the_results": {"notes": ["Within 1.5 eV of the Fermi level the density of states, per eV and atom and averaged over about 0.1 eV, is highest (1.42) at −1.30 eV. It stays above half of that from −2.12 to −0.78 eV, which reaches beyond those 1.5 eV. Within 1.5 eV of the Fermi level it is lowest (0.20) at +0.05 eV."]}, "run_times": {"this_property": ["Our DFT code, r²SCAN single point with density of states (7 atoms, 9×9×9 k-mesh, 16×16×16 k-mesh for the density of states): 14 s on 16 vCPUs (AMD EPYC)."]}}